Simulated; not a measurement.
{"formula": "Sc3Pt3Zn2", "space_group": "P6_3/mcm", "property": "Bader charges", "method": {"name": "r²SCAN, with Bader's analysis of the density", "program": "our DFT code", "known_error": "In our tests on over 100 crystals, our DFT code's and VASP's mean charges of an element differed by 0.01 e in the median, and by about 0.3 e at most, in perchlorates, where our DFT code's match a calculation with all the electrons."}, "notes": ["A Bader charge is not an oxidation state: in a salt it's usually smaller, and in an alloy it also counts how the atoms share the space.", "Our own script averages the atoms' charges, and gives any maximum of the density on a bond between two like atoms of a non-metal or metalloid to those atoms.", "Electrons between the atoms, as in an electride, count as an atom's unless the density has a maximum there.", "The values leave out spin–orbit coupling."], "structure": {"cell": {"a": 7.914, "c": 5.265}, "sites": [["Sc", "6g", 0.2731, 0, 0.25], ["Pt", "6g", 0.6161, 0, 0.25], ["Zn", "4d", "1/3", "2/3", 0]], "relaxed_in": "r²SCAN", "starting_structure": "a calculated one from the Alexandria database"}, "values": {"mean_charges_e": {"Sc": 1.61, "Pt": -1.82, "Zn": 0.31}, "mean_basin_volumes_Å3": {"Sc": 11.5, "Pt": 27.5, "Zn": 13.0}}, "ground_state": {"method": "r²SCAN", "program": "our DFT code", "energy_above_hull_meV_per_atom": 87, "magnetic_order": "none"}, "run_times": {"this_property": ["Our DFT code, r²SCAN single point with Bader charges (16 atoms, 490 k-points): 16 s on 16 vCPUs (Intel Xeon)."]}}